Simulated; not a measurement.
{"material": "amorphous Ti₈₉Ta₁₁ oxide", "nominal_atomic_percent": {"O": 67.27, "Ta": 3.6, "Ti": 29.13}, "how_its_cells_were_made": "The learned potential PET-MAD-S 1.6 cooled 6 melts of about 100 atoms (starting temperature 2800 to 3400 K) at 62 to 74 K/ps, with its pressure corrected to DFT's, to 45% of their starting temperature, and then to 300 K in a few ps. VASP, in r²SCAN+rVV10 without spin, then relaxed each glass's atoms and volume at 0 K. Springs kept the hot anions from pairing. So fast a quench leaves more disorder than a real glass has, and the composition may really crystallise or unmix.", "cells": 6, "density": {"method": "The volume that VASP's r²SCAN+rVV10 gave after the learned potential's quench.", "known_error": "It was 4% from the measured density (root mean square) in 45 oxide glasses and dense films.", "g_per_cm3": 4.49}, "thermal_conductivity": {"method": "Calculated by the harmonic theory of Allen and Feldman, in r²SCAN+rVV10 without spin, by our plane-wave PAW DFT code. That relaxed each cell's atoms again at its volume, to 0.003 eV/Å, and found its force constants by perturbation theory, at 500 eV and Γ. They were interpolated to 4×4×4 wavevectors, with the long-ranged forces of the Born charges. A mode's diffusivity sums its couplings to the others by the heat flux, and we gave that sum's delta function a Gaussian's standard deviation of 1.2 to 1.3 meV, which is four spacings of the lower half of the modes. The modes have Bose–Einstein statistics, and the structure is frozen at every temperature. Anharmonicity, the long free paths of sound waves, any electrons' heat and a film's interfaces are left out.", "known_error": "It usually reads low, and it failed its check on films. For about 55 bulk oxide glasses at room temperature, it gave a median 0.8 of the measured value, and 0.65 to 1.1 for eight in ten. About a quarter of those were measured as diffusivities, which we multiplied by our own heat capacities. For 19 oxide and nitride films the median was 0.8 too, but that range was 0.5 to 1.6, and it predicted the changes between one laboratory's films no better than assuming none. In–Zn and In–Ga–Zn oxides read 0.45 to 0.75, and no oxide of Hf or Zr could be checked. Other temperatures are nearly unchecked, and the cold values can be much lower still, as Si₃N₄'s was at 100 K.", "numerical_tests": "In tests on three to fourteen oxide cells each, other k-points, a higher cutoff or HSE06 moved the value at 300 K by under 2%. Twice the atoms moved Al₂O₃'s by 2%, and SiO₂'s by −1 ± 8%. VASP's force constants, with our own sum, agreed within 3% in two cells.", "at_300_k_w_per_m_k": 1.09, "its_standard_error_over_the_cells": 0.01, "by_cell_at_300_k_w_per_m_k": {"1": 1.06, "2": 1.1, "3": 1.12, "4": 1.12, "5": 1.12, "6": 1.03}, "thermal_diffusivity_at_300_k_mm2_per_s": 0.418, "by_temperature_w_per_m_k": {"100 K": 0.473, "150 K": 0.704, "200 K": 0.876, "250 K": 1.0, "300 K": 1.09, "400 K": 1.21, "500 K": 1.27, "600 K": 1.31}}, "minimum_thermal_conductivity": {"method": "Cahill and Pohl's formula, for comparison, with the speeds of sound from Voigt's averages of VASP's r²SCAN+rVV10 elastic constants. For those a learned potential proposed how the ions follow a strain.", "known_error": "For about 75 oxides and nitrides, the value at 300 K was a median 1.0 times the measured one, and 0.7 to 1.6 for eight in ten. Such cells' Young's moduli average about a fifth under the measured ones, so the speeds are probably a tenth low.", "longitudinal_and_transverse_speeds_km_per_s": [6.02, 3.2], "at_300_k_w_per_m_k": 1.1, "at_high_temperature_w_per_m_k": 1.4}, "thermodynamics": {"method": "Our harmonic sums over the same r²SCAN+rVV10 modes of our DFT code, at constant volume.", "known_error": "They weren't checked against measurements. They leave out anharmonicity, expansion, the glass transition and the configurational entropy.", "heat_capacity_j_per_g_k": {"100 K": 0.209, "150 K": 0.339, "200 K": 0.443, "250 K": 0.522, "300 K": 0.58, "400 K": 0.656, "500 K": 0.7, "600 K": 0.727}, "vibrational_entropy_at_300_k_j_per_k_and_mole_of_atoms": 17.3, "zero_point_energy_mev_per_atom": 74.5}, "vibrations": {"method": "Our sums over the same harmonic r²SCAN+rVV10 modes and Allen–Feldman diffusivities of our DFT code, with the cells pooled. A participation ratio is 1 where all atoms share a mode's energy equally.", "known_error": "They weren't checked against measurements. In four cells of various glasses, VASP's wavenumbers agreed within about 5 cm⁻¹ (root mean square). So small a cell describes the lowest band poorly, and overstates a localised mode's participation ratio.", "columns": ["per cent of the modes", "their mean diffusivity in mm²/s", "per cent of the conductivity at 300 K", "their mean participation ratio at Γ", "per cent of the infrared intensity at Γ, by the Born charges of every cell"], "by_wavenumber_per_cm": {"0 to 100": [5.5, 0.713, 12.8, 0.25, 0.9], "100 to 200": [15.3, 0.489, 23.5, 0.41, 4.9], "200 to 300": [17.6, 0.44, 22.6, 0.46, 14.3], "300 to 400": [15.5, 0.385, 15.6, 0.46, 21.1], "400 to 500": [14.8, 0.334, 11.2, 0.43, 20.2], "500 to 600": [12.7, 0.3, 7.3, 0.39, 18.1], "600 to 700": [7.7, 0.248, 3.0, 0.3, 10.9], "700 to 800": [4.7, 0.351, 2.0, 0.28, 4.4], "800 to 900": [4.2, 0.37, 1.5, 0.23, 3.9], "900 to 1000": [2.0, 0.273, 0.4, 0.12, 1.3], "1000 to 1100": [0.1, 0.045, 0.0, 0.04, 0.1]}}, "dielectric_response": {"method": "Perturbation theory in r²SCAN+rVV10 by our DFT code, on a shifted 2×2×2 mesh, with the ions' part from the harmonic modes at Γ. One soft mode can dominate that part in a cell, so these are medians over every cell.", "known_error": "These weren't themselves checked against measurements. In 356 oxide cells both constants were a median 2% above those of a method in VASP, whose static constant erred by about 25% against measured oxides. That one was 1.6 to 1.8 times too high for five of nine films with much La or Zr, and only 0.4 to 0.6 of the four highest measured constants, those of Nb₂O₅, SrTa₂O₆, LaLuO₃ and a bismuth borate.", "electronic_dielectric_constant": 5.53, "static_dielectric_constant": 30.9, "mean_born_charges_e": {"O": -2.67, "Ta": 6.56, "Ti": 5.36}}, "run_times": ["r²SCAN+rVV10 relaxation, perturbation theory with a field and Allen–Feldman sums in our DFT code, 6 runs (97 to 101 atoms): 496 to 699 s each on 16 vCPUs (AMD EPYC)."]}